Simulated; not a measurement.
{"formula": "In2AlAs3", "space_group": "I-4m2", "property": "point defect", "of": {"defect": "Sn on In's site"}, "method": {"name": "r²SCAN+rVV10 supercell at one k-point, searched from several starting structures in PBEsol, corrected for its size, and set against HSE06's band edges", "program": "VASP 6.6.1, with our DFT code for the band edges and the permittivity, and pydefect 0.10.1 for the correction"}, "notes": ["Charges from +1 to −3 were calculated, in a supercell of 54 atoms whose images lie 12.6 Å apart. There, at one mean-value k-point, away from Γ, VASP relaxed 21 defect structures with PBEsol, and then, with r²SCAN+rVV10, the best at each charge that the defect held. A relaxation stops, often at its first step in the second functional, once it is predicted to gain under 4 meV more in the first or 8 meV in the second, and that gain is counted. One that runs out of steps may have up to 50 meV left. The size correction (after Kumagai and Oba) uses a static permittivity of 12.9 to 13.2 by axis.", "Only the nearest neighbours are listed, so longer bonds may be left out."], "caution": "Some of these results are doubtful; see the notes after them.", "values": {"host_band_gap_eV": 1.12, "stable_charges": [1, 0], "transition_levels": [{"charges": "+1/0", "above_valence_band_eV": 1.11, "below_conduction_band_eV": 0.01, "kind": "shallow donor"}], "formation_energy_with_fermi_level_at_valence_band_top_eV": {"+1": -0.56, "0": 0.56}, "formation_energy_with_fermi_level_in_mid_gap_eV": 0.0, "growth_for_these_energies": {"favours_the_defect": "most", "chemical_potentials_from_elements_at_0_K_eV": {"Sn": -0.07, "In": -0.62}, "in_equilibrium_with": ["the phases into which the crystal would decompose, in its place", "solid InAs from the Materials Project", "solid SnAs from the Materials Project"]}}, "structure": {"cell": {"a": 4.196, "c": 17.837}, "sites": [["In", "4e", 0, 0, 0.3374], ["Al", "2a", 0, 0, 0], ["As", "2c", 0, 0.5, 0.25], ["As", "4f", 0, 0.5, 0.5742]], "relaxed_in": "r²SCAN+rVV10", "starting_structure": "a calculated one, made by putting other elements into a structure from the Materials Project or the Crystallography Open Database and relaxing it with the learned potential PET-OMat"}, "ground_state": {"method": "r²SCAN+rVV10", "program": "our DFT code", "energy_above_hull_meV_per_atom": 13, "magnetic_order": "none"}, "notes_on_the_results": {"notes": ["Aligned by the mean electrostatic potential, HSE06's valence-band top lies 0.17 eV below r²SCAN+rVV10's, and its conduction-band bottom 0.12 eV above r²SCAN+rVV10's, whose gap is 0.83 eV with the supercell's settings. Unless it is said below, a deep level stays put while those edges move, so its depth changes by that edge's shift.", "The level (+1/0) is shallow: no deeper state of its electron was found by a search that began in PBEsol, and a hydrogen-like model with a calculated band mass of 0.082 free-electron masses binds it by under 0.01 eV.", "At a charge of +1, it has 4 As at 2.63 Å, where In had 4 As at 2.62 Å.", "These energies put the crystal 13 meV per atom above its competing phases of other formulas, which is within the functional's error, so it is taken as level with them, which narrows the chemical potentials' range or fixes them.", "With the Fermi level at the valence-band top, the formation energy is 2.53 eV at a charge of −1, 4.91 eV at −2 and 6.93 eV at −3. By these runs those charges are never stable, and in a larger cell the defect may not keep them.", "With the Fermi level less than 0.56 eV above the valence-band top its energy is below zero, so it would form until it had pushed the Fermi level back.", "The remaining notes are on the crystal's structure and ground state.", "At its size, the gap in r²SCAN+rVV10 is typically 20 to 40% too narrow, by our tests, and can be under half the real one."], "on_the_method": {"known_error": "Twenty donors' levels were 0.15 eV from measured ones on average, but the seven deeper than 0.1 eV were 0.4 off and the worst 1.4; formation energies were 0.5 eV off for Schottky and Frenkel pairs, nearly all in halides, and a like calculation of neutral oxygen vacancies was 0.8 eV off."}}, "run_times": {"this_property": ["Our DFT code, r²SCAN single point, 2 runs (6 atoms): 9 s (243 k-points) and 10 s (64 k-points) on 4 vCPUs (AMD EPYC).", "Our DFT code, r²SCAN single point with band energies, 2 runs (6 atoms, 144 k-points): 7 s (bands at 3 k-points) and 16 s (bands at 87 k-points) on 4 vCPUs (AMD EPYC).", "Our DFT code, HSE06 single point (6 atoms, 147 k-points): 22 s on 16 vCPUs (AMD EPYC 9R45).", "Our DFT code, r²SCAN single point with band energies (6 atoms, 147 k-points, bands at 4 k-points): 6 s on 4 vCPUs (AMD EPYC 9R45).", "Our DFT code, r²SCAN DFPT Γ-point phonons, permittivity and Born charges with their ground state (6 atoms, 144 k-points, 576-point k-mesh for the density and further k-points of its own for the field's response): 3.1 min on 4 vCPUs (Intel Xeon 6975P-C).", "pydefect, finite-size charge corrections, 28 runs: 2 to 3 s each on 4 vCPUs, summing to 78 s.", "Its runs, timed or not, include those on the perfect crystal, and any on an element, but not those behind its hull of competing phases."]}}